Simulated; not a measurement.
{"material": "amorphous SiO₂/largely crystalline HfO₂ with an oxide layer of 75% Sc and 25% Be", "family": "dipole layers between amorphous silica and largely crystalline hafnia", "design": {"dopant": "Be", "codopant": "Sc", "share": 75}, "added_cations_1e14_per_cm2": {"Be": 1.81, "Sc": 5.44}, "method": "Learned potentials made this structure. NEP89 quenched the two films, and PET-MAD relaxed them, and then, with every mass set to 25 u, melted the middle of the stack at 5000 K, held it at 3200 K for 4.5 ps, cooled it to 1400 K in 9 ps and then to 100 K, and relaxed it. r²SCAN at 500 eV (PAW, Γ point, dipole correction) then relaxed it for up to 12 steps, towards 0.12 eV/Å. Atoms tagged 0 stayed where the potentials put them, and those tagged 2 moved as one body. The undoped stacks' and crystalline oxides' values were calculated beforehand in the DFT code, with the same PAW files. A threshold shift is the vacuum step of a blank, which is the same stack with a layer of HfO₂, less this stack's.", "check_against_measurements": "This method missed its check: for six elements, differences between mean shifts were 0.32 V off, where 0.25 was allowed and predicting no change gives 0.44. That supports a large change's direction, and not its size. The other quantities are unchecked. No measured shift was compared for Be. Measured with Sc alone, in other stacks: −0.05 V for a whole film of its oxide, with fixed charge taken out (Adachi et al., ECS Transactions 11(4), 157, 2007).", "limits": "There is no silicon channel, gate metal or fixed charge, and the layer was put at the interface by hand. The potentials have no explicit long-range electrostatics. PET-MAD's energies favour large dipoles more than r²SCAN's do, so it probably exaggerates differences between layers. The slab's free faces can set its gap. The melt's height is fixed by an assumed volume for each oxide, which the added thickness mostly repeats.", "note": "This is one small glass. Its step scatters from glass to glass by 0.6 to 1.2 V, depending on the layer, so only the mean of many is a prediction. A state's shares are as the DFT code divides it among the atoms, and another division would give other shares.", "zero_of_the_shifts": "The blank only adds HfO₂ to HfO₂, which should shift nothing, yet its vacuum step lies 0.26 ± 0.05 V from that of the stack with no layer, for an unknown cause. So the zero of these shifts is unsure by about that much, and those from the blank were mostly more negative than the measured ones. This layer's mean shift is negative from the blank and positive from the stack with no layer, so the calculation doesn't show which way it moves a threshold.", "threshold_shift_of_all_cells_V": {"mean": -0.103, "standard_error": 0.061, "cells": 128, "mean_from_the_stack_with_no_layer": 0.162}, "r2SCAN": {"vacuum_step_hafnia_less_silica_eV": -1.398, "slab_gap_eV": 4.256, "highest_filled_state_shares": {"O": 0.95, "Si": 0.0, "Hf": 0.05, "Sc": 0.0, "Be": 0.0}, "lowest_empty_state_shares": {"O": 0.32, "Si": 0.0, "Hf": 0.38, "Sc": 0.3, "Be": 0.01}, "threshold_shift_V": -0.127, "largest_force_left_eV_per_angstrom": 0.104, "dopants": {"Be": {"effective_coordination_number": 2.97, "oxygen_bond_angstrom": 1.544, "share_of_its_oxygens_on_Si": 0.33, "share_of_its_oxygens_on_Hf": 0.67}, "Sc": {"effective_coordination_number": 5.1, "oxygen_bond_angstrom": 2.103, "share_of_its_oxygens_on_Si": 0.31, "share_of_its_oxygens_on_Hf": 0.73}}, "Si_O_Si_bridges": 42, "oxygens_on_one_Si": 12, "O_O_bonds": 0}, "structure_from_the_learned_potentials": {"cell_angstrom": [10.5, 10.5, 28.0], "elements": "O Si Si O O O Si O O O O Si O Si Si O Si Si O O O Si Si O O O O O O O O O Si O O O Si Si O O O Si O O O O Si O Si O Si O O O O Si O O Si Si O O Si Si O O Si O Si O O O Hf O O Hf O O Hf O O O Hf Hf Hf O O Hf O O Hf O O Hf O O O Hf O O O O O O Hf Hf O O O O O O O O O O O Hf Hf O O O O O O Hf Hf O O Hf O O Hf Hf Hf O O O O Hf O Hf Hf Hf O Sc O O Sc Be Sc O O Sc Be O O Sc O O O O Sc", "tags": "1101111001111010111110111011011110010100000000110000011001111100100100001221221122211221221112221111111221112112122212211121221222112222211112211111111111111111111", "positions_angstrom": [[1.391, 2.526, 9.689], [1.786, 8.005, 9.361], [0.545, 3.571, 8.823], [1.146, 0.068, 10.506], [0.066, 4.715, 9.904], [9.444, 2.121, 14.314], [4.252, 2.219, 11.208], [4.433, 6.752, 5.236], [5.133, 9.379, 5.732], [8.94, 9.63, 10.559], [4.863, 5.521, 9.461], [10.134, 6.169, 10.411], [7.109, 8.57, 11.992], [8.955, 9.348, 6.872], [5.561, 9.163, 11.897], [5.259, 4.156, 5.292], [8.084, 1.863, 13.498], [8.503, 9.501, 12.109], [9.848, 6.088, 12.04], [4.862, 1.908, 9.733], [7.995, 3.116, 12.448], [8.358, 6.497, 8.126], [0.431, 6.041, 13.313], [3.248, 3.405, 11.578], [3.503, 0.771, 11.51], [4.256, 7.725, 7.673], [8.732, 6.534, 9.698], [8.199, 0.465, 12.682], [6.817, 6.023, 8.05], [5.387, 10.13, 13.196], [6.657, 5.368, 12.407], [6.447, 8.612, 18.366], [5.806, 0.632, 9.391], [9.848, 2.943, 7.848], [9.446, 10.3, 8.086], [1.693, 5.22, 12.866], [4.066, 5.213, 5.67], [2.447, 10.052, 11.308], [5.896, 3.523, 7.702], [5.955, 1.586, 5.777], [10.474, 4.151, 5.559], [6.244, 3.152, 6.156], [1.408, 8.662, 7.909], [2.59, 8.597, 5.669], [10.284, 9.016, 5.947], [8.441, 7.936, 7.446], [6.754, 3.884, 11.706], [9.636, 1.602, 10.276], [6.064, 0.06, 6.39], [7.864, 3.404, 5.97], [1.165, 8.214, 6.376], [2.559, 4.74, 5.222], [1.379, 4.453, 7.725], [7.383, 0.964, 9.358], [2.822, 8.846, 10.289], [1.242, 4.994, 6.174], [0.971, 6.608, 6.205], [2.479, 6.56, 9.172], [0.665, 1.58, 10.823], [8.877, 0.376, 9.517], [5.566, 9.945, 10.472], [6.914, 4.107, 10.076], [9.262, 3.897, 6.634], [3.867, 6.323, 8.463], [4.704, 7.828, 12.005], [5.434, 0.229, 7.89], [4.122, 8.143, 6.075], [0.511, 7.512, 10.233], [6.134, 4.733, 8.763], [9.126, 5.378, 7.276], [7.634, 10.082, 6.233], [3.843, 5.244, 7.269], [5.049, 0.726, 14.803], [5.428, 7.691, 20.961], [5.427, 10.414, 20.768], [1.917, 8.465, 18.804], [8.927, 7.69, 20.96], [7.179, 5.204, 22.722], [10.054, 3.569, 15.497], [0.548, 9.797, 18.409], [8.93, 10.414, 20.768], [0.177, 2.764, 22.772], [8.927, 3.911, 22.349], [8.926, 5.457, 18.586], [1.781, 0.972, 14.142], [3.676, 5.205, 22.723], [8.926, 2.44, 20.96], [2.989, 3.84, 13.515], [3.677, 8.013, 22.774], [7.177, 2.763, 22.778], [7.227, 8.43, 16.499], [9.348, 8.468, 16.348], [0.998, 1.792, 12.377], [8.929, 9.16, 22.351], [0.178, 8.012, 22.774], [0.178, 10.455, 22.725], [9.955, 5.448, 14.492], [9.962, 10.371, 16.873], [0.263, 3.592, 19.162], [3.441, 6.593, 19.124], [6.767, 1.444, 18.994], [7.976, 3.838, 15.774], [8.056, 6.394, 16.922], [0.176, 5.205, 22.723], [1.928, 3.91, 22.349], [4.996, 2.986, 18.605], [5.306, 7.107, 16.578], [0.212, 5.079, 17.013], [7.177, 10.453, 22.725], [3.227, 3.797, 18.369], [5.721, 4.746, 17.701], [8.929, 5.164, 20.765], [3.665, 1.974, 14.003], [1.928, 10.413, 20.768], [5.428, 5.165, 20.766], [5.428, 2.44, 20.962], [0.31, 6.582, 19.126], [5.428, 3.911, 22.349], [7.177, 6.576, 21.249], [8.298, 3.625, 18.353], [0.516, 0.058, 15.284], [7.245, 6.32, 19.262], [1.928, 2.439, 20.96], [1.818, 7.699, 16.947], [3.678, 2.764, 22.775], [3.677, 1.324, 21.251], [5.399, 6.659, 18.497], [7.178, 8.012, 22.776], [1.927, 5.164, 20.766], [1.928, 9.16, 22.35], [3.674, 9.212, 18.256], [4.449, 4.906, 14.279], [0.177, 6.575, 21.248], [5.428, 9.161, 22.351], [0.176, 1.324, 21.25], [1.927, 7.691, 20.958], [3.677, 10.454, 22.726], [1.442, 3.037, 14.826], [9.775, 2.025, 17.102], [1.639, 4.871, 18.68], [3.187, 10.395, 15.307], [7.177, 1.325, 21.251], [3.677, 6.576, 21.248], [5.432, 10.471, 18.403], [5.396, 1.824, 16.933], [4.935, 6.706, 13.62], [4.003, 1.283, 19.145], [7.915, 10.492, 16.819], [6.644, 5.3, 15.933], [9.654, 2.9, 18.403], [7.975, 6.886, 12.939], [9.253, 8.474, 13.055], [6.887, 1.681, 14.616], [7.513, 2.06, 16.855], [2.189, 8.283, 13.706], [3.442, 7.752, 14.41], [5.598, 2.744, 12.01], [0.137, 6.985, 16.021], [0.923, 7.398, 14.071], [2.069, 9.613, 12.845], [5.534, 9.724, 16.198], [6.857, 7.091, 14.591], [3.685, 8.625, 16.173]]}, "structure_after_r2SCAN": {"cell_angstrom": [10.5, 10.5, 28.0], "elements": "O Si Si O O O Si O O O O Si O Si Si O Si Si O O O Si Si O O O O O O O O O Si O O O Si Si O O O Si O O O O Si O Si O Si O O O O Si O O Si Si O O Si Si O O Si O Si O O O Hf O O Hf O O Hf O O O Hf Hf Hf O O Hf O O Hf O O Hf O O O Hf O O O O O O Hf Hf O O O O O O O O O O O Hf Hf O O O O O O Hf Hf O O Hf O O Hf Hf Hf O O O O Hf O Hf Hf Hf O Sc O O Sc Be Sc O O Sc Be O O Sc O O O O Sc", "tags": "1101111001111010111110111011011110010100000000110000011001111100100100001221221122211221221112221111111221112112122212211121221222112222211112211111111111111111111", "positions_angstrom": [[1.379, 2.515, 9.678], [1.776, 7.992, 9.348], [0.545, 3.571, 8.823], [1.079, 0.066, 10.43], [0.059, 4.705, 9.901], [9.303, 1.928, 14.243], [4.172, 2.212, 11.183], [4.433, 6.752, 5.236], [5.133, 9.379, 5.732], [8.899, 9.597, 10.494], [4.86, 5.515, 9.46], [10.12, 6.16, 10.382], [7.017, 8.491, 11.836], [8.955, 9.348, 6.872], [5.468, 9.078, 11.8], [5.259, 4.156, 5.292], [7.936, 1.763, 13.411], [8.383, 9.443, 12.011], [9.777, 6.05, 11.985], [4.784, 1.911, 9.705], [7.926, 3.062, 12.415], [8.358, 6.497, 8.126], [0.327, 5.975, 13.259], [3.195, 3.41, 11.599], [3.411, 0.775, 11.479], [4.256, 7.725, 7.673], [8.717, 6.534, 9.692], [7.994, 0.4, 12.541], [6.817, 6.023, 8.05], [5.248, 9.974, 13.136], [6.558, 5.299, 12.388], [6.199, 8.428, 18.201], [5.757, 0.648, 9.387], [9.848, 2.943, 7.848], [9.446, 10.3, 8.086], [1.634, 5.188, 12.89], [4.066, 5.213, 5.67], [2.362, 10.058, 11.258], [5.896, 3.523, 7.702], [5.955, 1.586, 5.777], [10.474, 4.151, 5.559], [6.244, 3.152, 6.156], [1.408, 8.662, 7.909], [2.59, 8.597, 5.669], [10.284, 9.016, 5.947], [8.441, 7.936, 7.446], [6.695, 3.833, 11.674], [9.582, 1.606, 10.239], [6.064, 0.06, 6.39], [7.864, 3.404, 5.97], [1.165, 8.214, 6.376], [2.559, 4.74, 5.222], [1.379, 4.453, 7.725], [7.337, 0.97, 9.368], [2.792, 8.865, 10.256], [1.242, 4.994, 6.174], [0.971, 6.608, 6.205], [2.475, 6.552, 9.166], [0.606, 1.57, 10.774], [8.831, 0.373, 9.493], [5.479, 9.947, 10.433], [6.904, 4.082, 10.062], [9.262, 3.897, 6.634], [3.867, 6.323, 8.463], [4.629, 7.728, 11.854], [5.434, 0.229, 7.89], [4.122, 8.143, 6.075], [0.51, 7.493, 10.233], [6.134, 4.733, 8.763], [9.126, 5.378, 7.276], [7.634, 10.082, 6.233], [3.843, 5.244, 7.269], [4.867, 0.617, 14.72], [5.12, 7.485, 20.737], [5.119, 10.208, 20.543], [1.631, 8.315, 18.647], [8.62, 7.485, 20.735], [6.872, 4.999, 22.498], [9.841, 3.467, 15.367], [0.274, 9.651, 18.237], [8.622, 10.208, 20.544], [-0.131, 2.558, 22.548], [8.62, 3.706, 22.125], [8.621, 5.302, 18.372], [1.597, 0.922, 14.103], [3.369, 4.999, 22.498], [8.618, 2.234, 20.735], [2.91, 3.782, 13.54], [3.369, 7.807, 22.55], [6.87, 2.557, 22.553], [7.0, 8.287, 16.33], [9.107, 8.342, 16.205], [0.904, 1.775, 12.331], [8.621, 8.955, 22.127], [-0.13, 7.807, 22.55], [-0.129, 10.25, 22.5], [9.802, 5.357, 14.375], [9.718, 10.247, 16.695], [-0.023, 3.441, 18.982], [3.125, 6.378, 18.902], [6.484, 1.262, 18.802], [7.768, 3.736, 15.57], [7.788, 6.254, 16.724], [-0.131, 5.0, 22.498], [1.621, 3.705, 22.124], [4.71, 2.815, 18.376], [5.024, 6.977, 16.377], [-0.031, 4.93, 16.845], [6.87, 10.248, 22.5], [2.936, 3.608, 18.116], [5.418, 4.596, 17.464], [8.622, 4.959, 20.54], [3.518, 1.907, 13.959], [1.621, 10.208, 20.543], [5.121, 4.959, 20.542], [5.121, 2.234, 20.738], [0.003, 6.432, 18.905], [5.121, 3.706, 22.125], [6.87, 6.37, 21.024], [8.011, 3.458, 18.149], [0.348, -0.11, 15.166], [6.924, 6.107, 19.042], [1.621, 2.234, 20.735], [1.579, 7.58, 16.776], [3.37, 2.558, 22.551], [3.37, 1.119, 21.026], [5.097, 6.505, 18.28], [6.871, 7.807, 22.552], [1.619, 4.959, 20.542], [1.62, 8.955, 22.126], [3.43, 9.0, 18.139], [4.422, 4.83, 14.287], [-0.131, 6.369, 21.024], [5.121, 8.956, 22.127], [-0.131, 1.119, 21.025], [1.62, 7.486, 20.734], [3.37, 10.249, 22.501], [1.281, 2.975, 14.777], [9.535, 1.886, 16.956], [1.373, 4.696, 18.47], [2.991, 10.309, 15.216], [6.869, 1.12, 21.026], [3.37, 6.37, 21.024], [5.17, 10.275, 18.227], [5.17, 1.721, 16.711], [4.766, 6.675, 13.507], [3.719, 1.11, 18.907], [7.666, 10.364, 16.613], [6.327, 5.126, 15.699], [9.368, 2.748, 18.249], [7.855, 6.838, 12.856], [9.104, 8.435, 12.997], [6.716, 1.567, 14.496], [7.296, 1.924, 16.67], [1.977, 8.258, 13.6], [3.242, 7.69, 14.239], [5.536, 2.698, 11.971], [-0.106, 6.876, 15.912], [0.737, 7.36, 13.994], [1.927, 9.59, 12.763], [5.277, 9.592, 16.102], [6.651, 7.093, 14.446], [3.434, 8.497, 16.04]]}, "run_times": ["melt and quench of 2 cells with the learned potential PET-MAD, 64 runs (163 atoms): 2,626 to 5,977 s each on 4 vCPUs (AMD EPYC, Intel Xeon).", "r²SCAN relaxation, 128 runs (163 atoms): 97 to 1,027 s each on 16 vCPUs (AMD EPYC, Intel Xeon).", "HSE06 single point, 4 runs (163 atoms): 608 to 987 s each on 16 vCPUs (AMD EPYC, Intel Xeon)."]}